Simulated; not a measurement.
{"formula": "Ca3Rh4Sn2", "space_group": "C2/m", "property": "electric field gradients and quadrupole couplings", "method": {"name": "r²SCAN", "program": "dft", "known_error": "In our tests on 74 crystals, 83 quadrupole couplings of various elements lay typically 10% from the measured ones, and within 25% four times in five, though small ones can be far off."}, "notes": ["The gradients are for atoms at rest. Vzz is the tensor's principal value of largest size. A coupling is the size of eQVzz/h, for the isotope's tabulated quadrupole moment Q (Stone, IAEA, INDC(NDS)-0833, 2021). A site's number counts its element's sites in the structure's order.", "Spin–orbit coupling is left out, which can move the gradients at and beside Sn. In our tests it moved some heavy elements' by next to nothing, and Bi's in Bi₂Se₃ by over half."], "caution": "Some of these results are doubtful; see the notes after them.", "structure": {"cell": {"a": 10.529, "b": 4.345, "c": 8.705, "beta": 98.22}, "sites": [["Ca", "2a", 0, 0, 0], ["Ca", "4i", 0.3707, 0, 0.6196], ["Rh", "4i", 0.0795, 0, 0.6283], ["Rh", "4i", 0.2676, 0, 0.915], ["Sn", "4i", 0.3264, 0, 0.2262]], "relaxed_in": "r²SCAN", "starting_structure": "a calculated one from the Alexandria database"}, "values": {"sites": {"Ca1": {"Vzz_1e21_V_per_m2": -3.84, "asymmetry": 0.1, "Vzz_axis": "towards a neighbouring Rh", "isotope": "43Ca", "quadrupole_coupling_size_MHz": 3.79, "highest_NQR_line_MHz": 0.811}, "Ca2": {"Vzz_1e21_V_per_m2": -3.06, "asymmetry": 0.27, "Vzz_axis": "at 28° to its shortest bond (to Rh)", "isotope": "43Ca", "quadrupole_coupling_size_MHz": 3.02, "highest_NQR_line_MHz": 0.643}, "Rh1": {"Vzz_1e21_V_per_m2": -4.75, "asymmetry": 0.36}, "Rh2": {"Vzz_1e21_V_per_m2": 5.93, "asymmetry": 0.49}, "Sn": {"Vzz_1e21_V_per_m2": 20.8, "asymmetry": 0.3}}}, "ground_state": {"method": "r²SCAN", "program": "dft", "energy_above_hull_meV_per_atom": 86, "magnetic_order": "none"}, "notes_on_the_results": {"notes": ["At Rh1, Rh2 and Sn, a coarser mesh of k-points may change the gradient by up to a quarter, or by 0.04 × 10²¹ V/m² where it is small."]}, "run_times": {"this_property": ["r²SCAN single point with electric field gradients, 2 runs (9 atoms): 19 s (1,080 k-points) and 33 s (2,240 k-points) on 16 vCPUs (AMD EPYC)."]}}